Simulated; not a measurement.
{"material": "CrB₂ on CdTe(001)", "family": "semiconductors under one contact", "design": {"semiconductor": "CdTe", "face": "(001)", "contact": "CrB2"}, "method": "Our DFT code. The contact is strained by up to 7% to fit the semiconductor's face, in up to eight orientations. For each, the learned potential PET-MAD searches where the two crystals end and how their outer atoms lie. Cells are ranked by its interface energy plus its energy for straining 1 nm of the contact. The lowest four, of those within 0.4 J/m² of the lowest, are relaxed in r²SCAN with PAW at 480 eV. Each alternates semiconductor and contact, with no vacuum and two interfaces, which are searched separately. Unless the face is polar, its barrier is the mean of the two. The electrostatic potential in the semiconductor's middle places the bulk's HSE06 band edges against r²SCAN's Fermi level, and the result is the mean over the cells. A cell's k-mesh is shifted to leave out the zone's centre and its other high-symmetry points, so that r²SCAN's narrow gap holds the Fermi level back less. VASP supplied the edges' small steps from the k-mesh to the true extrema, and the valence edge's rise by spin–orbit coupling.", "check_against_measurements": {"summary": "The calculated electron barriers were compared with 84 published values, for cleanly laid metals and a few silicides on 16 semiconductors, and their difference between two semiconductors under one contact was 0.42 eV off (root mean square), or 0.38 eV without two partly finished cases. Diamond, SiC, GaN and ZnO were then set aside, as their barriers had been 0.6 to 1.2 eV off in separate checks of changing the contact, and on the other eleven it was 0.30 eV off, against 0.58 eV for predicting none, with barriers that were 0.16 eV too low on average, and nearly 0.4 eV on ZnS, ZnTe and CdTe. The difference between two contacts on one III–V crystal was worse than predicting none, and so was that between two nitrides or other such compounds on Si or Ge. On Ge, counting a later comparison, six of the seven contacts that were calculated under 0.35 eV measure 0.49 to 0.60. The ordered alloys, InAs, GaSb, AlSb, AlP, BP, BAs, BeTe, CdSe, the polar faces of CdS, compound contacts on any of these but Si and Ge, hole barriers, interface energies and the effect of changing the face are unchecked.", "properties": {"electron barrier": {"bar": "missed, with an error in a change of 0.42 eV, against a bar of 0.40 and 1.50 for predicting no change, once two partly finished cases are counted", "least_change_taken_as_resolved": "0.45 eV"}}, "failed": {"a barrier's change between two contacts on one III–V crystal": "an error in a change of 0.22 eV, against a bar of 0.40 and 0.17 for predicting no change", "a barrier's change between two nitrides or other such compounds on Si or Ge": "an error in a change of 0.36 eV, against a bar of 0.40 and 0.26 for predicting no change"}}, "no_result": "1 of its 1 cells gave no result, as their electrons didn't reach self-consistency, their distances or energies were impossible, or their runs were lost.", "run_times": ["structure search with the learned potential PET-MAD, 2 runs (112 to 206 atoms): 653 to 1,227 s each on 16 vCPUs (AMD EPYC)."]}